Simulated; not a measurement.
{"molecule": "MnEt(CO)5", "what": "The cross section and rate for the ionisation of pentacarbonyl(ethyl)manganese by electrons, with its polarisability, in the gas", "formula": "C7H5MnO5", "ligands": {"Et": "ethyl", "CO": "carbonyl"}, "about": "Each species is calculated as one molecule in vacuum, in its lowest form found. Molecules are chosen to fill series, and some have never been made.", "series": ["The ions of Mn(CO)5X, in the gas"], "method": {"structure": "The lowest form found of the neutral, a singlet, from starts that the learned potential OrbMol-v2 proposed. It was relaxed in ωB97X-D3(BJ), in PySCF.", "cross_section": "The binary-encounter-Bethe (BEB) model of Kim and Rudd (Phys. Rev. A 50, 3954), a formula with no fitted constant, on the binding and kinetic energies of Hartree–Fock orbitals from PySCF 2.15.1. Those are in def2-TZVP. The level with the largest share (50%) of the orbital that ωB97X-D3(BJ)'s ion lacks is moved to ωB97M-V's vertical ionisation energy, as is any that lies above that, and the others keep Hartree–Fock's energies, which are often too deep. The rates depend strongly on those levels, so they're rougher than the peak. It's the total over all the ions that a collision gives, but leaves out excitation followed by autoionisation. Orbitals of like energies are listed together. Atoms beyond Ne have that basis uncontracted, and SBKJC core potentials, after Huo and Kim (Chem. Phys. Lett. 319, 576). Ionisation from those cores is left out.", "on_G₀W₀'s_levels": "The same sum, on ωB97X-D3(BJ)'s orbitals in that basis, with their binding energies from PySCF's G₀W₀ (density-fitted, by analytic continuation), and with no level moved. Each estimates a band of the photoelectron spectrum, without spin–orbit coupling, though beyond about 20 eV a real band often breaks up into satellites. Levels that DFT puts deeper than 40 eV only keep DFT's energies, and are marked so. A level's make-up is Löwdin's, in the free atoms' orbitals.", "dipole_and_polarisability": "ωB97M-V without its VV10 term, in PySCF, with all electrons in x2c-TZVPPall and diffuse functions. The polarisability is the electronic part alone, from the dipole in small static fields."}, "checks_against_measurements": ["On 1 measured peak cross section of a transition metal's compound, BEB on Hartree–Fock's levels is off by 0.30 Å² (2.0%), but that is too few to judge. BEB on G₀W₀'s levels is off by 9.7%.", "The rates, and the cross sections away from the peak, aren't checked.", "On 23 measured first photoelectron bands of transition metals' compounds (mostly closed shells), G₀W₀ is off by a mean of 0.25 eV (2.6%) and at most 0.7 eV, which passes the limit of 5% that was set beforehand. Their deeper levels aren't checked.", "On 16 measured polarisabilities (of hydrides, halides, three metallocenes and OsO4), ωB97M-V is off by a mean of 0.31 Å³ (3.6%), which passes the limit of 6% that was set beforehand, as do its trends. It had no case like this one, so this counts as unchecked."], "doubts": ["Some of these results are doubtful; see the notes after them."], "vertical_ionisation_energy_eV": {"ωB97M-V": 8.39, "PBE0-D3(BJ)": 8.53, "r²SCAN-D4": 8.73, "B2GP-PLYP-D3(BJ)": 9.36}, "Hartree–Fock_orbitals_[binding_eV,kinetic_eV,electrons]": [[9.2, 39.0, 2], [11.2, 120.5, 2], [11.3, 122.0, 4, "moved to the ionisation energy"], [12.8, 35.1, 2], [13.4, 37.8, 2], [14.8, 29.1, 2], [15.5, 30.1, 2], [16.8, 55.1, 6], [17.1, 56.7, 2], [17.6, 54.6, 8], [18.2, 50.6, 10], [18.4, 50.9, 2], [19.9, 53.8, 2], [21.8, 44.0, 2], [22.2, 69.1, 8], [23.6, 50.9, 2], [27.0, 34.0, 2], [41.5, 77.7, 10], [67.8, 93.3, 6], [105.5, 51.0, 2], [308.5, 436.1, 14], [562.5, 794.4, 10]], "BEB_cross_section_Å²": {"10 eV": 0.357, "12 eV": 0.984, "15 eV": 2.14, "20 eV": 5.18, "30 eV": 11.9, "50 eV": 18.6, "70 eV": 20.9, "100 eV": 21.5, "200 eV": 18.5, "500 eV": 11.7, "1000 eV": 7.28}, "its_peak": {"eV": 94, "Å²": 21.5}, "BEB_rate_coefficient_for_Maxwellian_electrons_m³_per_s": {"kT = 2 eV": {"value": 5e-16, "with_the_methods'_highest_and_lowest_ionisation_energies": [3.6e-16, 5e-16]}, "kT = 3 eV": {"value": 3.4e-15, "with_the_methods'_highest_and_lowest_ionisation_energies": [2.8e-15, 3.4e-15]}, "kT = 5 eV": {"value": 2.1e-14, "with_the_methods'_highest_and_lowest_ionisation_energies": [1.9e-14, 2.1e-14]}, "kT = 10 eV": {"value": 1.2e-13, "with_the_methods'_highest_and_lowest_ionisation_energies": [1.1e-13, 1.2e-13]}}, "on_G₀W₀'s_levels": {"G₀W₀_levels_[binding_eV,kinetic_eV,electrons,make-up]": [[8.5, 118.7, 4, "70% Mn 3d"], [9.0, 52.9, 2, "58% C 2p"], [9.0, 116.3, 2, "69% Mn 3d, 22% O 2p"], [12.2, 32.1, 2, "47% C 2p, 44% H 1s"], [12.6, 36.2, 2, "70% C 2p, 20% H 1s"], [14.0, 33.5, 2, "55% C 2p, 25% H 1s"], [14.2, 40.6, 2, "44% C 2p, 20% C 2s"], [14.6, 52.9, 2, "35% O 2p, 31% C 2p"], [14.7, 64.2, 2, "28% C 2s, 24% O 2p"], [15.0, 46.0, 2, "39% C 2p, 34% O 2p"], [15.0, 68.8, 2, "31% Mn 3d, 27% C 2s"], [15.9, 55.7, 8, "70% O 2p, 27% C 2p"], [16.4, 51.1, 12, "56% O 2p, 36% C 2p"], [17.1, 59.3, 2, "52% O 2p"], [19.1, 70.0, 8, "52% O 2p"], [19.6, 43.6, 2, "34% C 2s, 24% H 1s"], [20.1, 45.7, 2, "33% C 2s, 24% C 2p"], [23.7, 35.0, 2, "60% C 2s, 29% H 1s"], [35.0, 78.8, 10, "57% O 2s"], [58.6, 93.0, 6, "98% Mn 3p", "DFT's"], [91.2, 50.8, 2, "94% Mn 3s", "DFT's"], [282.2, 435.4, 14, "99% C 1s", "DFT's"], [525.6, 793.7, 10, "100% O 1s", "DFT's"]], "BEB_cross_section_Å²": {"10 eV": 0.404, "12 eV": 1.09, "15 eV": 2.53, "20 eV": 6.94, "30 eV": 14.8, "50 eV": 22.1, "70 eV": 24.5, "100 eV": 24.9, "200 eV": 21.2, "500 eV": 13.2, "1000 eV": 8.21}, "its_peak": {"eV": 90, "Å²": 25.0}, "BEB_rate_coefficient_for_Maxwellian_electrons_m³_per_s": {"kT = 2 eV": 5.9e-16, "kT = 3 eV": 4.2e-15, "kT = 5 eV": 2.7e-14, "kT = 10 eV": 1.5e-13}, "agreement": "Its first level, at 8.50 eV, is 1% above ωB97M-V's vertical ionisation energy. Its peak is 16% above that on Hartree–Fock's levels, and its rate at kT = 3 eV is 23% above theirs."}, "in_ωB97M-V": {"dipole_moment_D": 0.15, "mean_polarisability_Å³": 19.1}, "atoms_in_ωB97X-D3(BJ)_Å": "Mn 0.000 0.000 0.000; C -0.086 0.563 -3.118; C -0.832 0.852 -1.816; H 0.950 0.940 -3.097; H -0.585 1.043 -3.979; H -0.036 -0.516 -3.339; H -1.873 0.504 -1.914; H -0.907 1.943 -1.681; C -1.103 -1.419 -0.442; O -1.795 -2.256 -0.786; C -1.440 0.880 0.777; O -2.338 1.438 1.199; C 0.971 1.576 0.003; O 1.539 2.561 -0.071; C 1.363 -0.803 -0.972; O 2.199 -1.298 -1.564; C 0.618 -0.664 1.593; O 0.998 -1.072 2.591", "notes_on_the_results": {"doubts": ["The double hybrid lies 0.63 eV outside the other functionals' range for the vertical ionisation energy. Either side may be wrong, as where one determinant describes a species badly."]}, "run_times": ["ωB97X-D3(BJ) relaxations of a neutral species, with its vibrations, and its single points in four functionals and with spin–orbit coupling, and its ions at that structure, its Hartree–Fock orbitals and its dipole in small fields, in PySCF (18 atoms): 1,597 s on 16 vCPUs (AMD EPYC).", "ωB97X-D3(BJ) single points of a neutral and its cation, with the neutral's Hartree–Fock orbitals and G0W0 levels, in PySCF (18 atoms): 444 s on 16 vCPUs (AMD EPYC)."]}